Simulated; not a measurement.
{"formula": "Ti2GaC", "space_group": "P6_3/mmc", "property": "dilute substitutional solute", "of": {"solute": "Al"}, "method": {"name": "r²SCAN supercell, relaxed in a fixed cell and corrected for its strain", "program": "dft", "known_error": "In pure non-magnetic metals, plain r²SCAN missed 22 measured heats of solution by 0.13 eV on average and up to 0.5, 32 changes of volume by 0.6 Å³ and up to 3.8, with transition metals' the worst, and 18 bindings with a vacancy by 0.07 eV and up to 0.2, and all three heats at saturation were 0.3 to 0.7 eV too high; no compound was checked."}, "notes": ["One atom of Al took the place of one of Ga or Ti or C in a supercell of 96 atoms that repeats every 10.6 Å, and the atoms were relaxed in the fixed cell. Each of three unlike sites was calculated."], "structure": {"cell": {"a": 3.068, "c": 13.357}, "sites": [["Ti", "4f", "1/3", "2/3", 0.5855], ["Ga", "2c", "1/3", "2/3", 0.25], ["C", "2a", 0, 0, 0]], "relaxed_in": "r²SCAN", "starting_structure": "a calculated one from the Materials Project"}, "values": {"replaces": "Ga", "heat_of_solution_from_its_element_eV": -0.6, "chemical_potential_of_the_replaced_atom_for_that_heat_from_its_element_eV": -0.89, "heat_of_solution_at_saturation_eV": 0.04, "change_of_volume_Å3_per_solute_atom": 0.0}, "ground_state": {"method": "r²SCAN", "program": "dft", "energy_above_hull_meV_per_atom": 0, "magnetic_order": "none"}, "notes_on_the_results": {"notes": ["Its heat of solution on Ga is −0.60 eV, counted from fcc Al (space group Fm-3m), so dissolving it gives off heat. That is for the growth of the host that favours the solute most, with a chemical potential, counted from the element at 0 K, of −0.89 eV for Ga, in equilibrium with solid Ti₃GaC₂ (structure by analogy) and solid Ti₃GaC from OQMD. The heat would be 0.90 eV on Ti and 4.26 eV on C, in the growth that favours each. So those differences needn't be site preferences. The Al prefers the site of Ga to that of Ti by 2.20 eV where the host is grown poorest in Ga, the site of Ga to that of Ti by 0.79 eV where it is poorest in Ti, and the site of Ga to that of Ti by 2.04 eV where it is poorest in C. At saturation the heat on Ga is 0.04 eV, with chemical potentials, counted from the elements at 0 K, of −0.52 eV for Al and −0.76 eV for Ga, in equilibrium with solid Ti₂AlC from the Materials Project. The higher the heat at saturation, the less dissolves.", "With the Al on Ga, relaxing moves the nearest atoms: 6 Ti by 0.01 Å outwards; 6 Ga by 0.03 Å inwards. The Al stays on the site, and as nearest neighbours has 6 Ti at 2.84 Å and 6 Ga at 3.03 Å. By the cell's stress and the host's bulk modulus, each atom of Al would hardly change the crystal's volume, by 0.0 Å³. This state has no moments, and no run started with one on the solute.", "On Ti the Al would change the volume by −2.1 Å³, and has 3 C at 2.11 Å. On C it would change the volume by +13.9 Å³, and has 6 Ti at 2.37 Å.", "No site between the atoms was calculated. Each cell was relaxed again after the Al had been pushed 0.3 Å off its place, so that no symmetry could hold it. That gained no more than 0.02 eV. A lower form may still have been missed. Zero-point motion and the entropy of vibrations are left out."]}, "run_times": {"this_property": ["Choice of a supercell: 2 s on 16 vCPUs (Intel Xeon).", "r²SCAN single point, 3 runs (8 atoms, 2,160 k-points): 14 to 18 s each on 4 vCPUs (AMD EPYC), summing to 49 s.", "r²SCAN single point, 6 runs (96 atoms): from 83 s (18 k-points, spin-polarised) to 4.7 min (180 k-points) on 16 vCPUs (AMD EPYC), summing to 17 min.", "r²SCAN relaxation in a fixed cell, 9 runs (96 atoms, 18 k-points): from 44 s (4 steps) to 2.9 min (5 steps) on 16 vCPUs (AMD EPYC), summing to 16 min.", "Together these used 8.8 vCPU-hours.", "Its runs, timed or not, include those on the perfect crystal, but not any shared ones behind its elements' energies and its competing phases."]}}